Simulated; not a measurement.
{"formula": "AgCrF4", "space_group": "Pmna", "property": "magnetic ordering temperature, exchange couplings and magnons", "method": {"name": "r²SCAN+U (U = 1 eV on Cr) fit to collinear orders' energies, with a classical Monte Carlo", "program": "The DFT code and UppASD 6.0.2", "known_error": "On oxides and fluorides with a U it was mostly too low, and came within a quarter of the measured ordering temperature for 7 of 9 in our first test but only 1 of 11 in a second, where it gave 0.1 to 2 times the measured one, and it was far too high for a ferromagnetic iodide."}, "notes": ["These values belong to the calculated collinear order, which may well not be the real one, and another order would have others.", "The couplings are from the energies of collinear orders, with the relaxed crystal held. 17 runs were made, in cells of up to 24 atoms. The k-meshes have 32 to 72 points.", "The magnons are from linear spin-wave theory without anisotropy.", "The Curie–Weiss temperature is much rougher than an ordering temperature, and can have the wrong sign where couplings compete.", "A coupling's neighbours are the number of such pairs that an atom of its first site has, on average.", "With the same couplings, quantum spins S would have mean-field and Curie–Weiss temperatures (S + 1)/S times as large as these classical ones.", "With a U the couplings and magnons may still be too strong. Classical spins order too low, which can hide that in the temperature.", "The remaining notes are on the crystal's structure and ground state.", "In our tests on five chlorides and bromides, the gap in r²SCAN with a U was up to 1.5 eV too narrow. We have tested no fluoride, whose gap may be several eV too narrow.", "r²SCAN+U can choose the wrong magnetic order, or give one to a crystal that really has none."], "caution": "Some of these results are doubtful; see the notes after them.", "values": {"neel_temperature_K": 13, "mean_field_temperature_K": 25, "curie_weiss_temperature_K": -23, "model_keeps_the_order": true, "magnon_bandwidth_meV": 4.6, "fastest_magnon_speed_km_per_s": 1.8, "slowest_magnon_speed_km_per_s": 0.27, "mean_spins_with_what_they_induce_μB": {"Cr": 3.0}, "chief_couplings": [{"pair": "Cr–Cr", "distance_Å": 3.66, "neighbours": 4, "spins": "opposed", "J_meV": -1.55}, {"pair": "Cr–Cr", "distance_Å": 5.07, "neighbours": 2, "spins": "parallel", "J_meV": -0.04}, {"pair": "Cr–Cr", "distance_Å": 5.29, "neighbours": 2, "spins": "parallel", "J_meV": -0.03}, {"pair": "Cr–Cr", "distance_Å": 5.9, "neighbours": 2, "spins": "parallel", "J_meV": 0.07}, {"pair": "Cr–Cr", "distance_Å": 6.94, "neighbours": 8, "spins": "opposed", "J_meV": 0.01}, {"pair": "Cr–Cr", "distance_Å": 7.32, "neighbours": 4, "spins": "parallel", "J_meV": 0.07}]}, "structure": {"cell": {"a": 5.291, "b": 5.898, "c": 5.066}, "sites": [["Ag", "2a", 0, 0, 0], ["Cr", "2c", 0.5, 0.5, 0], ["F", "4g", 0.25, 0.3963, 0.25], ["F", "4h", 0, 0.2053, 0.638]], "relaxed_in": "r²SCAN+U (U = 1 eV on Cr)", "starting_structure": "a calculated one from the Open Quantum Materials Database"}, "ground_state": {"method": "r²SCAN+U", "program": "dft", "energy_above_hull_meV_per_atom": 31, "magnetic_order": "antiferromagnetic"}, "notes_on_the_results": {"notes": ["They are fitted to E = −Σ J e·e over pairs of unit vectors, so a positive J favours parallel spins. There are 6 couplings, out to 7.3 Å, which take in those of longer bonds. The fit misses the energies by 0.02 meV per spin, where those energies span 6.3 meV per spin.", "All of one atom's couplings add up to: Cr +6.39 meV. In such a sum each counts as positive where it favours this order. In the model, parallel spins lie 6.1 meV per spin above this order, with the structure held.", "In the model this order is stable against every small turn, so no spiral, canting or other order lies lower.", "In one direction its order has next to no stiffness, since its layers or chains are hardly coupled or since couplings cancel, and a lone layer or chain of such spins never quite orders. So the Monte Carlo's figure is only an estimate: the temperature at which the order spreads across the finite sample that was simulated, or across one of its layers. Whether and where the real crystal orders would depend on its anisotropy and on quantum fluctuations, which are left out."]}, "run_times": {"this_property": ["r²SCAN+U single point, 17 runs (spin-polarised): from 10 s (12 atoms, 72 k-points) to 51 s (24 atoms, 32 k-points) on 4 vCPUs, summing to 6.2 min.", "UppASD, classical Heisenberg Monte Carlo temperature scan with the model's ground state and spin waves (2 spins and 22 couplings per cell, supercells of some thousands of spins): 23 s on 16 vCPUs (Intel Xeon).", "Together these used 31 vCPU-minutes."]}}